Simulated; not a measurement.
{"material": "amorphous SiO₂/largely crystalline HfO₂ with an oxide layer of 75% Ba and 25% Ag", "family": "dipole layers between amorphous silica and largely crystalline hafnia", "design": {"dopant": "Ba", "codopant": "Ag", "share": 25}, "added_cations_1e14_per_cm2": {"Ag": 1.81, "Ba": 5.44}, "method": "Learned potentials made this structure. NEP89 quenched the two films, and PET-MAD relaxed them, and then, with every mass set to 25 u, melted the middle of the stack at 5000 K, held it at 3200 K for 4.5 ps, cooled it to 1400 K in 9 ps and then to 100 K, and relaxed it. r²SCAN at 500 eV (PAW, Γ point, dipole correction) then relaxed it for up to 12 steps, towards 0.12 eV/Å. Atoms tagged 0 stayed where the potentials put them, and those tagged 2 moved as one body. The undoped stacks' and crystalline oxides' values were calculated beforehand in the DFT code, with the same PAW files. A threshold shift is the vacuum step of a blank, which is the same stack with a layer of HfO₂, less this stack's.", "check_against_measurements": "This method missed its check: for six elements, differences between mean shifts were 0.32 V off, where 0.25 was allowed and predicting no change gives 0.44. That supports a large change's direction, and not its size. The other quantities are unchecked. No measured shift was compared for Ag. No measured shift was compared for Ba.", "limits": "There is no silicon channel, gate metal or fixed charge, and the layer was put at the interface by hand. The potentials have no explicit long-range electrostatics. PET-MAD's energies favour large dipoles more than r²SCAN's do, so it probably exaggerates differences between layers. The slab's free faces can set its gap. The melt's height is fixed by an assumed volume for each oxide, which the added thickness mostly repeats.", "note": "This is one small glass. Its step scatters from glass to glass by 0.6 to 1.2 V, depending on the layer, so only the mean of many is a prediction. A state's shares are as the DFT code divides it among the atoms, and another division would give other shares.", "zero_of_the_shifts": "The blank only adds HfO₂ to HfO₂, which should shift nothing, yet its vacuum step lies 0.26 ± 0.05 V from that of the stack with no layer, for an unknown cause. So the zero of these shifts is unsure by about that much, and those from the blank were mostly more negative than the measured ones.", "threshold_shift_of_all_cells_V": {"mean": -1.365, "standard_error": 0.095, "cells": 126, "mean_from_the_stack_with_no_layer": -1.102}, "r2SCAN": {"vacuum_step_hafnia_less_silica_eV": -1.556, "slab_gap_eV": 3.193, "highest_filled_state_shares": {"Si": 0.02, "O": 0.4, "Hf": 0.01, "Ba": 0.01, "Ag": 0.57}, "lowest_empty_state_shares": {"Si": 0.02, "O": 0.49, "Hf": 0.23, "Ba": 0.08, "Ag": 0.18}, "threshold_shift_V": 0.289, "largest_force_left_eV_per_angstrom": 0.114, "dopants": {"Ag": {"effective_coordination_number": 2.57, "oxygen_bond_angstrom": 2.231, "share_of_its_oxygens_on_Si": 0.4, "share_of_its_oxygens_on_Hf": 0.6}, "Ba": {"effective_coordination_number": 5.17, "oxygen_bond_angstrom": 2.712, "share_of_its_oxygens_on_Si": 0.58, "share_of_its_oxygens_on_Hf": 0.5}}, "Si_O_Si_bridges": 40, "oxygens_on_one_Si": 16, "O_O_bonds": 0}, "structure_from_the_learned_potentials": {"cell_angstrom": [10.5, 10.5, 29.0], "elements": "Si O Si O O O O O O Si O O Si O O O Si O O O Si O O O Si O O O O O Si O Si Si Si Si Si Si O O O O O Si Si O O O Si O O Si O Si Si O O Si O Si O O O O Si O O O O O Si O O O O Hf O O O O Hf O O Hf O Hf Hf O O O O O Hf O Hf O Hf O Hf Hf Hf O Hf O Hf O Hf O Hf O O Hf O O Hf O Hf O O O O O O Hf Hf Hf Hf O O O O Hf O O O O O O O O O Hf O O Ba Ba O O Ag Ba O O O Ag Ba O Ba Ba O", "tags": "110101100111101110000000111110101111000111001001001010011001101110010001122221121222121211112112111212122211222112112211121112211222222211112212111111111111111", "positions_angstrom": [[6.933, 3.496, 18.096], [8.666, 4.676, 14.378], [9.562, 9.841, 6.306], [0.025, 9.025, 11.74], [8.583, 8.67, 5.698], [3.463, 8.718, 14.094], [1.404, 4.898, 11.596], [3.155, 3.699, 7.861], [9.185, 4.072, 5.601], [2.485, 4.214, 10.651], [4.239, 0.007, 9.512], [9.732, 0.288, 9.97], [7.449, 7.275, 9.44], [2.905, 9.26, 7.594], [3.362, 8.081, 9.929], [5.747, 3.284, 9.854], [3.006, 9.493, 9.199], [1.441, 1.63, 7.296], [7.373, 2.01, 5.78], [2.531, 6.176, 7.311], [7.741, 3.559, 6.232], [5.068, 5.57, 7.59], [2.299, 7.861, 5.37], [6.284, 1.317, 8.052], [5.366, 10.478, 10.68], [1.514, 3.206, 9.66], [8.53, 8.083, 13.287], [3.665, 3.388, 11.437], [8.334, 10.406, 12.048], [8.574, 0.166, 7.323], [8.869, 8.806, 11.924], [7.752, 3.458, 7.888], [4.648, 7.678, 10.871], [6.873, 2.568, 8.945], [5.253, 2.959, 11.42], [8.229, 0.527, 10.522], [7.122, 0.737, 6.796], [2.515, 6.272, 5.693], [0.587, 4.054, 7.316], [5.897, 7.198, 9.971], [5.29, 1.318, 11.586], [3.282, 5.331, 9.728], [2.121, 0.061, 5.392], [1.067, 1.28, 5.728], [1.78, 0.695, 17.012], [4.037, 5.784, 5.216], [10.129, 0.573, 5.393], [1.684, 10.078, 9.91], [3.575, 5.255, 8.145], [0.416, 9.106, 6.818], [6.2, 3.602, 12.55], [7.108, 8.424, 6.397], [2.871, 4.603, 17.763], [5.492, 5.781, 6.03], [1.964, 9.177, 6.267], [6.844, 10.36, 10.004], [4.234, 6.739, 12.076], [1.657, 3.068, 8.033], [7.347, 8.009, 7.956], [2.72, 8.974, 15.488], [8.181, 5.878, 9.444], [6.373, 9.893, 6.237], [0.438, 1.323, 16.457], [0.798, 1.062, 12.073], [0.516, 10.466, 10.975], [0.985, 2.749, 5.018], [1.237, 5.369, 5.145], [7.978, 2.108, 10.115], [6.233, 7.219, 5.764], [6.572, 4.59, 5.704], [0.334, 4.105, 5.716], [8.288, 8.194, 10.549], [9.331, 6.974, 18.345], [2.341, 8.198, 22.161], [0.578, 3.264, 23.976], [4.09, 7.084, 22.448], [5.835, 5.677, 21.962], [0.502, 1.537, 20.271], [4.075, 1.652, 20.255], [7.594, 0.457, 23.913], [5.993, 0.391, 19.817], [4.086, 3.268, 23.974], [0.584, 0.455, 23.919], [4.084, 1.833, 22.45], [5.401, 4.936, 15.012], [0.59, 7.081, 22.454], [9.344, 5.573, 19.846], [7.582, 3.267, 23.972], [7.554, 6.701, 20.328], [5.588, 4.454, 18.132], [3.941, 9.696, 19.821], [2.129, 4.163, 14.792], [9.332, 4.417, 23.549], [9.409, 9.619, 18.208], [5.77, 5.688, 19.835], [2.328, 0.42, 21.964], [9.34, 0.268, 19.938], [2.283, 7.247, 18.5], [6.997, 3.65, 14.519], [2.332, 4.416, 23.549], [2.221, 0.378, 19.891], [5.834, 2.948, 22.154], [0.489, 8.262, 18.708], [4.082, 5.708, 23.916], [0.58, 1.83, 22.447], [4.096, 8.516, 23.976], [7.618, 8.343, 18.244], [0.482, 4.58, 19.213], [5.835, 4.418, 23.543], [7.589, 8.517, 23.974], [5.84, 8.2, 22.153], [4.207, 8.227, 18.519], [7.788, 4.243, 19.294], [9.333, 5.677, 21.968], [2.242, 5.546, 19.649], [0.578, 9.495, 20.254], [9.343, 9.669, 23.545], [9.343, 8.198, 22.161], [4.158, 6.9, 20.242], [4.275, 2.649, 16.485], [7.579, 9.548, 19.986], [0.594, 8.513, 23.982], [5.878, 9.702, 18.137], [4.065, 2.987, 18.612], [3.699, 4.373, 15.893], [7.585, 1.833, 22.443], [5.843, 9.666, 23.544], [7.686, 8.445, 16.263], [3.824, 8.384, 16.57], [5.837, 0.424, 21.962], [7.581, 5.709, 23.921], [7.59, 7.084, 22.448], [4.086, 0.457, 23.918], [2.331, 2.945, 22.164], [9.338, 0.423, 21.958], [2.326, 5.672, 21.966], [7.69, 3.496, 16.709], [2.502, 1.65, 18.173], [0.53, 6.853, 20.333], [5.909, 7.104, 18.357], [0.584, 5.706, 23.926], [2.341, 9.666, 23.55], [7.714, 1.519, 20.324], [9.332, 2.951, 22.156], [9.424, 10.135, 14.985], [9.412, 4.363, 10.804], [2.765, 0.148, 15.827], [7.258, 1.74, 14.679], [8.427, 6.586, 15.355], [10.42, 3.843, 16.397], [3.944, 4.385, 20.072], [1.686, 9.894, 18.044], [5.143, 9.131, 11.565], [1.641, 2.627, 13.298], [5.485, 0.454, 15.843], [6.07, 2.076, 18.466], [5.723, 7.438, 13.991], [1.766, 7.14, 12.883], [1.188, 8.482, 15.542]]}, "structure_after_r2SCAN": {"cell_angstrom": [10.5, 10.5, 29.0], "elements": "Si O Si O O O O O O Si O O Si O O O Si O O O Si O O O Si O O O O O Si O Si Si Si Si Si Si O O O O O Si Si O O O Si O O Si O Si Si O O Si O Si O O O O Si O O O O O Si O O O O Hf O O O O Hf O O Hf O Hf Hf O O O O O Hf O Hf O Hf O Hf Hf Hf O Hf O Hf O Hf O Hf O O Hf O O Hf O Hf O O O O O O Hf Hf Hf Hf O O O O Hf O O O O O O O O O Hf O O Ba Ba O O Ag Ba O O O Ag Ba O Ba Ba O", "tags": "110101100111101110000000111110101111000111001001001010011001101110010001122221121222121211112112111212122211222112112211121112211222222211112212111111111111111", "positions_angstrom": [[6.766, 3.509, 17.756], [8.678, 4.594, 13.975], [9.562, 9.841, 6.306], [-0.021, 9.008, 11.64], [8.583, 8.67, 5.698], [3.278, 8.876, 13.705], [1.325, 4.843, 11.532], [3.155, 3.699, 7.861], [9.185, 4.072, 5.601], [2.432, 4.172, 10.61], [4.24, -0.017, 9.48], [9.717, 0.294, 9.894], [7.446, 7.22, 9.396], [2.905, 9.26, 7.594], [3.367, 8.07, 9.937], [5.685, 3.276, 9.766], [3.007, 9.475, 9.191], [1.441, 1.63, 7.296], [7.373, 2.01, 5.78], [2.531, 6.176, 7.311], [7.741, 3.559, 6.232], [5.068, 5.57, 7.59], [2.299, 7.861, 5.37], [6.284, 1.317, 8.052], [5.379, 10.456, 10.626], [1.521, 3.128, 9.649], [8.45, 8.027, 13.133], [3.624, 3.357, 11.399], [8.314, 10.386, 11.971], [8.574, 0.166, 7.323], [8.835, 8.782, 11.806], [7.752, 3.458, 7.888], [4.683, 7.659, 10.843], [6.863, 2.579, 8.92], [5.204, 2.941, 11.314], [8.219, 0.526, 10.45], [7.122, 0.737, 6.796], [2.515, 6.272, 5.693], [0.587, 4.054, 7.316], [5.894, 7.163, 9.92], [5.266, 1.302, 11.525], [3.23, 5.323, 9.723], [2.121, 0.061, 5.392], [1.067, 1.28, 5.728], [1.557, 0.768, 16.613], [4.037, 5.784, 5.216], [10.129, 0.573, 5.393], [1.68, 10.048, 9.894], [3.575, 5.255, 8.145], [0.416, 9.106, 6.818], [6.19, 3.603, 12.389], [7.108, 8.424, 6.397], [2.698, 4.635, 17.376], [5.492, 5.781, 6.03], [1.964, 9.177, 6.267], [6.844, 10.348, 9.937], [4.269, 6.712, 12.035], [1.657, 3.068, 8.033], [7.347, 8.009, 7.956], [2.499, 9.054, 15.084], [8.162, 5.822, 9.473], [6.373, 9.893, 6.237], [0.218, 1.435, 16.11], [0.721, 1.026, 12.031], [0.482, 10.45, 10.907], [0.985, 2.749, 5.018], [1.237, 5.369, 5.145], [7.938, 2.113, 10.113], [6.233, 7.219, 5.764], [6.572, 4.59, 5.704], [0.334, 4.105, 5.716], [8.289, 8.203, 10.426], [9.136, 6.968, 17.875], [2.129, 8.215, 21.713], [0.366, 3.282, 23.528], [3.878, 7.101, 21.999], [5.624, 5.695, 21.514], [0.294, 1.56, 19.828], [3.876, 1.667, 19.829], [7.382, 0.475, 23.465], [5.792, 0.405, 19.375], [3.874, 3.286, 23.526], [0.373, 0.473, 23.47], [3.872, 1.85, 22.001], [5.402, 4.98, 14.776], [0.378, 7.099, 22.006], [9.149, 5.604, 19.41], [7.37, 3.284, 23.524], [7.354, 6.766, 19.863], [5.409, 4.458, 17.706], [3.711, 9.713, 19.4], [2.085, 4.282, 14.459], [9.121, 4.434, 23.101], [9.194, 9.628, 17.763], [5.575, 5.709, 19.392], [2.117, 0.438, 21.516], [9.14, 0.293, 19.487], [2.08, 7.279, 18.059], [6.977, 3.662, 14.315], [2.12, 4.433, 23.101], [2.009, 0.392, 19.457], [5.622, 2.966, 21.706], [0.281, 8.284, 18.243], [3.871, 5.725, 23.467], [0.368, 1.848, 21.999], [3.885, 8.534, 23.528], [7.402, 8.343, 17.838], [0.284, 4.61, 18.79], [5.623, 4.435, 23.095], [7.378, 8.534, 23.526], [5.629, 8.218, 21.704], [4.003, 8.262, 18.094], [7.528, 4.283, 18.996], [9.121, 5.694, 21.52], [2.06, 5.579, 19.219], [0.365, 9.507, 19.807], [9.131, 9.686, 23.097], [9.132, 8.216, 21.712], [3.943, 6.923, 19.801], [4.116, 2.659, 16.085], [7.375, 9.574, 19.553], [0.383, 8.531, 23.533], [5.649, 9.721, 17.714], [3.884, 2.996, 18.217], [3.647, 4.43, 15.559], [7.374, 1.85, 21.995], [5.631, 9.683, 23.096], [7.438, 8.457, 15.882], [3.628, 8.465, 16.149], [5.626, 0.442, 21.514], [7.369, 5.727, 23.473], [7.378, 7.101, 22.0], [3.875, 0.475, 23.469], [2.119, 2.962, 21.716], [9.127, 0.441, 21.509], [2.115, 5.69, 21.518], [7.638, 3.565, 16.438], [2.309, 1.693, 17.766], [0.314, 6.881, 19.885], [5.678, 7.105, 17.902], [0.372, 5.723, 23.478], [2.13, 9.684, 23.101], [7.522, 1.539, 19.879], [9.12, 2.968, 21.708], [9.184, 10.252, 14.738], [9.224, 4.37, 11.111], [2.508, 0.224, 15.412], [7.172, 1.737, 14.463], [8.473, 6.581, 14.972], [10.446, 3.98, 16.061], [3.764, 4.406, 19.665], [1.452, 9.952, 17.614], [5.199, 9.111, 11.524], [1.543, 2.622, 13.154], [5.221, 0.462, 15.294], [5.886, 2.102, 18.066], [5.601, 7.521, 14.006], [1.744, 7.142, 12.549], [1.005, 8.478, 15.185]]}, "run_times": ["melt and quench of 2 cells with the learned potential PET-MAD, 64 runs (159 atoms): 2,078 to 5,082 s each on 4 vCPUs (AMD EPYC, Intel Xeon).", "r²SCAN relaxation, 126 runs (159 atoms): 127 to 819 s each on 16 vCPUs (AMD EPYC, Intel Xeon).", "HSE06 single point, 4 runs (159 atoms): 568 to 1,014 s each on 16 vCPUs (AMD EPYC, Intel Xeon)."]}